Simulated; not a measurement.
{"kind": "the pinning of a ferroelectric domain wall by a point defect", "material": "HfO₂", "phase": "the polar orthorhombic phase (Pca2₁), with its long axis a, its polar and spacer layers of oxygen stacked along b, and its polar axis c. Its non-polar parent is taken as the cubic fluorite", "condition": "on its own relaxed lattice", "wall": "180° wall on (010), with the tetragonal pattern kept and the polar layers in register", "domains": "B is A under the operation (−a,b,−c) about a cation's site of the cubic fluorite. The tetragonal pattern is the oxygen columns' alternating shift along a.", "route": "As the wall moves, each oxygen stays within its own tetrahedron of cations.", "defect": "Zr in place of Hf, neutral", "site": "at (0, 0, 0) of the non-polar parent's cell", "method": "Plane-wave PAW DFT at 0 K, with no applied field and no zero-point energy, in our DFT code, whose builds are named with the runs below. The main method is r²SCAN+rVV10, on whose forces the structures were relaxed. The periodic cell has 216 sites and two walls, and is 45 Å long. Its vectors are held at the clean cell's, midway through a step. The defect repeats every 7.3 Å along the wall, one to 53 Å², and every energy is for that area. One wall was put at 4 places, 5.0 Å apart. At each, the defect began on its own site, wherever the switching had carried that, and its diffusion wasn't searched. Deep in a domain the defect lies 13.8 Å or more from either wall. Each time DFT relaxed it, the learned potential PET-MAD then relaxed 11 shaken copies, and DFT tried the lowest other forms that it found, and those from the wall's other places, if any. PET-MAD also relaxed up to 10 starts each time with one nearby oxygen moved by about 1 Å. DFT tried up to three low forms from those, and any like forms from the other places, short of a hop, which lowered none of the structures. A wall's stated distance leaves out any slide or lean of under a fifth of a step. At its lowest place, the host's moves and any empty site count from a clean cell whose wall lies only about there, which can shift them by 0.1 Å or more. A climbing elastic band joins each place to the next. It began on the clean wall's path, and on another too where PET-MAD found a lower one from other orders of the moving rows. The values in r²SCAN, PBEsol, LDA and HSE06 are single points on the main method's structures, stretched to each one's own lattice, which tend to agree better than separate relaxations would. At this wall the LDA can favour the form halfway through a step, where it usually has no point. So its barriers, which count from a band's ends, can lie far under its highest climbs, as they did by 21 to 69% in three alloys that are rich in Zr. Our DFT code's energies are on a shifted 2×2×1 k-mesh, at a cutoff of 540 eV (510 in HSE06). Its search for lower electronic states was on for each of those points, which were closed shells, without spin.", "numerical_checks": "For 55 cases in AlN, GaN and ZnO, a cell of 1.5 or 2 times the area, with longer columns, changed 54 bindings by 0.012 eV on average (7% of their mean size, and 0.15 eV at most, though some under 0.04 eV rose by half or more), and one by 0.22 eV, or 46% (GaN's N vacancy with a charge of +3, which took another form in the wider cell). But the barrier through the defect, less the clean wall's, fell in 46 of the 47 that have one, on average by about 100% of its mean size, and in nine enough to change its sign. For three defects in PbTiO₃, at 2.25 times the area, those two changes were 27% and 87%. For six at HfO₂'s Pbca wall, at twice the area, they were 7% and 104%, and for a charged vacancy the second changed sign. At another of HfO₂'s (010) walls three bindings fell by 8 to 38%, most for a charged vacancy that had held the wall partway through a step. So barriers, and such bindings, hold only for the cell that is named. Other walls of fluorites, and the niobates, hadn't been compared so. In 16 cases VASP's bindings on the same structures differed by 4% on average. Three times as many shaken copies changed none of 15 defects in AlN, HfO₂ and PbTiO₃ by over 1 meV, but shakes can miss a lower form altogether. Only fluorites can have had such starts, and the method says if they did. ", "series": ["The 180° wall on (010), with the tetragonal pattern kept and the polar layers in register, moving so that each oxygen stays within its own tetrahedron of cations, in HfO₂, on its own relaxed lattice, with a defect at (0, 0, 0) of the non-polar parent's cell, in a supercell of 216 sites, changing the defect", "The 180° wall on (010), with the tetragonal pattern kept and the polar layers in register, moving so that each oxygen stays within its own tetrahedron of cations, in HfO₂, with Zr in place of Hf, neutral, at (0, 0, 0) of the non-polar parent's cell, changing the biaxial strain", "The 180° wall on (010), with the tetragonal pattern kept and the polar layers in register, moving so that each oxygen stays within its own tetrahedron of cations, with Zr in place of a cation, neutral, at (0, 0, 0) of the non-polar parent's cell, in a supercell of 216 sites, changing the crystal"], "lab_check": "No measured wall energy, barrier or binding energy was found for HfO₂ or ZrO₂, so these values are unchecked. Of the first twelve 180° walls calculated in Hf₀.₅Zr₀.₅O₂, the main method's lowest is the one that is locally Pbca, which is the one that has been imaged (PMC8814215). That is a weak test, since earlier calculations agree. A preprint's line scans find more La at two of HfO₂'s walls than in the domains (arXiv:2603.15041), and our mark, set beforehand, was that La paired with a vacancy binds by over 0.05 eV at more than half of the walls. It does so at four of the six that were calculated, one of them by only 0.07 eV, and the other two give no binding, since the vacancy hops. That too is weak, as it tests only a sign, and our rule for telling a hop was settled after those runs.", "frame": "The wall lies in the xy plane, with the domain A above it and B below, and a step moves it upwards, so that B grows. From the non-polar parent, A's cations are shifted against its anions towards +x, and B's towards −x, and at a 90° wall both towards +z as well. A row is a line of atoms along x.", "meanings": "The binding energy is how far the lowest of the wall's places lies below the defect deep in the domain that it prefers. It's about zero or negative for a defect that repels the wall. The highest climb is the largest rise from any place to a later one as the wall passes, where steps beyond those calculated are taken to have the clean barrier.", "binding_energy_eV": {"r²SCAN+rVV10": 0.029, "r²SCAN": 0.028, "PBEsol": 0.024, "LDA": 0.027, "HSE06": 0.022}, "energy_deep_in_B_less_that_deep_in_A_eV": {"r²SCAN+rVV10": -0.001, "r²SCAN": 0.0, "PBEsol": -0.001, "LDA": -0.002, "HSE06": 0.001}, "clean_wall's_barrier_eV": {"r²SCAN+rVV10": 0.264, "r²SCAN": 0.282, "PBEsol": 0.234, "LDA": 0.191, "HSE06": 0.254}, "barrier_of_the_step_through_the_defect_upwards_and_downwards_eV": {"r²SCAN+rVV10": [0.213, 0.247], "r²SCAN": [0.23, 0.26], "PBEsol": [0.193, 0.22], "LDA": [0.15, 0.185], "HSE06": [0.211, 0.229]}, "highest_climb_to_pass_the_defect_upwards_and_downwards_eV": {"r²SCAN+rVV10": [0.293, 0.297], "r²SCAN": [0.311, 0.313], "PBEsol": [0.258, 0.26], "LDA": [0.218, 0.223], "HSE06": [0.277, 0.276]}, "agreement": "The methods agree on the sign of the defect's binding energy to the wall, and span 24% of the largest value. The methods agree on the sign of the barrier of the step through the defect, as the mean of its two directions, less the clean wall's, and span 38% of the largest value. The methods agree on the sign of the highest climb to pass the defect, in the harder direction, less the clean wall's barrier, and span 30% of the largest value.", "as_the_wall_passes": {"states": ["defect deep in A", "wall 8.8 Å below the defect", "top of band 1", "wall 3.8 Å below the defect", "top of band 2", "wall 1.3 Å above the defect", "top of band 3", "wall 6.2 Å above the defect", "defect deep in B"], "energies_eV": {"r²SCAN+rVV10": [0.0, 0.001, 0.267, 0.004, 0.217, -0.03, 0.245, -0.004, -0.001], "r²SCAN": [0.0, 0.001, 0.285, 0.003, 0.232, -0.028, 0.264, -0.003, 0.0], "PBEsol": [0.0, 0.001, 0.236, 0.002, 0.195, -0.025, 0.219, -0.004, -0.001], "LDA": [0.0, 0.001, 0.194, 0.005, 0.156, -0.029, 0.175, -0.005, -0.002], "HSE06": [0.0, 0.001, 0.252, -0.003, 0.208, -0.022, 0.24, -0.002, 0.001]}}, "in_r²SCAN+rVV10": {"clean_wall_energy_mJ_per_m2": 420, "single_domain": {"lattice_Å": {"a": 5.231, "b": 5.018, "c": 5.043}, "change_of_polarisation_as_the_wall_passes_by_Berry_phases_µC_per_cm2": 108.0}, "deep_in_A": {"Zr in place of Hf": {"distances_to_the_nearest_counter_ions_Å": [2.03, 2.13, 2.14, 2.15, 2.16, 2.23, 2.25, 3.25], "Bader_charge": 2.69}, "furthest_move_of_a_host_atom": "O, by 0.02 Å"}, "deep_in_B": {"Zr in place of Hf": {"distances_to_the_nearest_counter_ions_Å": [2.03, 2.13, 2.14, 2.15, 2.16, 2.23, 2.25, 3.25], "Bader_charge": 2.69}, "furthest_move_of_a_host_atom": "O, by 0.02 Å"}, "at_the_lowest_of_the_wall's_places": {"Zr in place of Hf": {"distances_to_the_nearest_counter_ions_Å": [2.03, 2.07, 2.11, 2.11, 2.25, 2.26, 2.39, 2.96], "Bader_charge": 2.7}, "furthest_move_of_a_host_atom": "O, by 0.04 Å"}}, "from_the_last_filled_level_to_the_first_empty_one_on_the_k-mesh_deep_in_A_deep_in_B_and_at_the_lowest_place_eV": {"r²SCAN+rVV10": [4.78, 4.78, 4.93], "HSE06": [5.92, 5.92, 6.07], "with_the_walls_and_no_defect": {"r²SCAN+rVV10": 4.94, "HSE06": 6.09}}, "structure_in_r²SCAN+rVV10": {"about": "The atoms within 3.9 Å of the defect at the lowest of the wall's places, in Å from it.", "atoms": ["Zr 0.000 0.000 0.000", "O -0.895 0.826 -1.621", "O -1.343 -0.995 1.221", "O 1.183 1.230 1.247", "O 1.726 -0.672 -1.019", "O -0.817 -1.827 -1.023", "O 1.183 -1.478 1.229", "O -1.348 1.544 1.235", "O 1.619 1.904 -1.586", "Hf 2.366 -0.023 2.444", "Hf -0.161 -2.451 2.439", "Hf 2.510 -2.458 0.008", "Hf -2.528 -2.453 0.006", "O -3.333 -0.665 -1.024", "O 0.639 -0.652 3.462", "Hf 2.432 0.219 -2.667", "Hf -2.679 -0.014 2.437", "O -0.805 3.401 -1.012", "Hf -0.093 2.533 -2.665", "Hf -0.154 2.782 2.442", "Hf -2.619 0.218 -2.670", "Hf 2.516 2.778 0.006", "Hf -2.533 2.773 0.008", "Hf -0.090 -2.700 -2.664"]}, "run_times": ["r²SCAN+rVV10 relaxation of the unit cell in our DFT code, with starts or steps proposed by the learned potential PET-MAD, and its Berry phases (12 atoms): 73 s on 8 vCPUs (AMD EPYC).", "r²SCAN+rVV10 relaxations and elastic bands of a clean wall in our DFT code, with starts or steps proposed by the learned potential PET-MAD (108 atoms): 2,751 s on 8 vCPUs (AMD EPYC).", "r²SCAN+rVV10 single points in our DFT code, with a search for lower electronic states (108 atoms): 905 s on 8 vCPUs (AMD EPYC).", "r²SCAN+rVV10 relaxations and elastic bands of the clean wall in the defect's cell, in our DFT code, with starts or steps proposed by the learned potential PET-MAD (216 atoms): 2,625 s on 32 vCPUs (AMD EPYC).", "r²SCAN+rVV10 relaxations of the defect with the wall at one place, in our DFT code, with starts or steps proposed by the learned potential PET-MAD, 6 runs (216 atoms): 229 to 288 s each on 16 vCPUs (AMD EPYC).", "r²SCAN+rVV10 relaxations in our DFT code, where the defect's forms at the wall's places differed, from each other's: 5 s on 16 vCPUs (AMD EPYC).", "a search by the learned potential PET-MAD for forms of the defect with one anion moved far, and r²SCAN+rVV10 relaxations in our DFT code of any low ones, 6 runs: 110 to 234 s each on 16 vCPUs (Intel Xeon).", "r²SCAN+rVV10 elastic bands of one step of the wall, in our DFT code, with starts or steps proposed by the learned potential PET-MAD, 3 runs (216 atoms): 1,482 to 1,624 s each on 16 vCPUs (AMD EPYC).", "r²SCAN+rVV10 single points in our DFT code, with a search for lower electronic states, 2 runs (216 atoms): 1,195 to 2,141 s each on 16 vCPUs (AMD EPYC).", "r²SCAN relaxation of the unit cell in our DFT code, with starts or steps proposed by the learned potential PET-MAD, and its Berry phases (12 atoms): 61 s on 8 vCPUs (AMD EPYC).", "r²SCAN single points in our DFT code, with a search for lower electronic states, 2 runs (216 atoms): 1,281 to 2,092 s each on 16 vCPUs (AMD EPYC).", "PBEsol relaxation of the unit cell in our DFT code, with starts or steps proposed by the learned potential PET-MAD, and its Berry phases (12 atoms): 63 s on 8 vCPUs (AMD EPYC).", "PBEsol single points in our DFT code, with a search for lower electronic states, 2 runs (216 atoms): 302 to 547 s each on 16 vCPUs (AMD EPYC).", "LDA relaxation of the unit cell in our DFT code, with starts or steps proposed by the learned potential PET-MAD, and its Berry phases (12 atoms): 55 s on 8 vCPUs (AMD EPYC).", "LDA single points in our DFT code, with a search for lower electronic states, 2 runs (216 atoms): 310 to 487 s each on 16 vCPUs (AMD EPYC).", "HSE06 relaxation of the unit cell in our DFT code, with starts or steps proposed by the learned potential PET-MAD (12 atoms): 63 s on 8 vCPUs (AMD EPYC).", "HSE06 single points in our DFT code, with a search for lower electronic states, 2 runs (216 atoms): 168 to 306 s each on one H200."]}